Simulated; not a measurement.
{"formula": "Ru2In2Ga", "space_group": "P4/mbm", "property": "relaxed structure and formation energy", "method": {"name": "r²SCAN", "program": "dft", "known_error": "On alloys and other crystals with few anions or none in our tests, it missed measured formation enthalpies by 0.05 eV per atom and volumes by 1.5% on average. Its competing phases and elements may have used any of our builds. Put on one zero, their energies agreed within 0.13 meV per atom in nine of ten, but about one magnetic run in fifty ended in another state."}, "notes": ["A learned potential took the relaxation's first steps, and DFT finished it. No distortion of lower symmetry was looked for, except any that an order of spins or orbitals brings, so the crystal may be unstable against one.", "The hull is built from a list of measured and predicted phases of these elements, in the same method. Most of those were relaxed by a learned potential and then loosely by DFT, which in a few left the potential's cell as it was.", "In our tests the cohesive energies of 22 transition metals missed by 0.4 eV per atom on average, and a compound carries its elements' errors in proportion.", "The states at the Fermi level are averaged over about 0.1 eV.", "The formation energy is relative to hcp Ru, tetragonal In and α-Ga.", "Our list of phases has no other structure of this formula, so none was compared."], "values": {"formation_energy_eV_per_atom": -0.187, "energy_above_hull_meV_per_atom": 74, "cohesive_energy_eV_per_atom": 4.23, "band_gap_eV": 0.0, "states_at_fermi_level_per_eV_per_atom": 0.43, "unenhanced_sommerfeld_coefficient_mJ_per_K2_per_mol_of_atoms": 1.02, "density_g_per_cm3": 9.6, "volume_Å3_per_atom": 17.35, "magnetic_order": "none", "dimensions_of_bonding": 3, "is_polar": false, "nearest_neighbours_Å": {"Ru–Ga": 2.49, "Ru–In": 2.72}, "neighbours": {"Ru": "2 Ga at 2.49 Å, 1 Ru at 2.68 Å and 6 In (2 at 2.72 and 4 at 2.86 Å)", "In": "6 Ru (2 at 2.72 and 4 at 2.86 Å), 1 In at 2.96 Å and 4 Ga at 3.19 Å", "Ga": "4 Ru at 2.49 Å and 8 In at 3.19 Å [distorted cuboctahedron]"}, "lowest_mixture_of_other_formulas": [{"formula": "RuIn3", "space_group": "P4_2/mnm", "share_of_atoms": 0.533, "formation_energy_eV_per_atom": -0.243, "structure_is_from": "the Materials Project"}, {"formula": "RuGa2", "space_group": "Fddd", "share_of_atoms": 0.3, "formation_energy_eV_per_atom": -0.439, "structure_is_from": "the Materials Project"}, {"formula": "Ru", "share_of_atoms": 0.167}], "energy_above_that_mixture_meV_per_atom": 74}, "structure": {"cell": {"a": 6.498, "c": 4.109}, "sites": [["Ru", "4g", 0.1458, 0.6458, 0], ["In", "4h", 0.3392, 0.8392, 0.5], ["Ga", "2a", 0, 0, 0]], "relaxed_in": "r²SCAN", "before_relaxation": {"source": "a calculated one from the Alexandria database", "space_group": "P4/mbm", "cell": {"a": 6.565, "c": 4.137}, "sites": [["Ru", "4g", 0.1455, 0.6455, 0], ["In", "4h", 0.3389, 0.8389, 0.5], ["Ga", "2a", 0, 0, 0]]}}, "notes_on_the_results": {"notes": ["No lower state came from starting with parallel spins."]}, "run_times": {"relaxation_and_ground_state": ["The learned potential PET-MAD, first guess at the structure, which DFT may not use (10 atoms): 9 s on 4 vCPUs (Intel Xeon).", "r²SCAN single point, 5 runs (10 atoms): from 8 s (180 k-points, light settings) to 16 s (504 k-points) on 4 vCPUs (Intel Xeon), summing to 69 s.", "r²SCAN relaxation (10 atoms, 216 k-points, 7 steps): 29 s on 4 vCPUs (Intel Xeon).", "r²SCAN single point with band energies (10 atoms, 250 k-points, bands at 138 k-points): 18 s on 16 vCPUs (Intel Xeon).", "Together these used 12 vCPU-minutes."]}}